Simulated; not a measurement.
{"formula": "LaCo2Ga2", "space_group": "I4/mmm", "property": "optical response and colour of a metal", "method": {"name": "r²SCAN", "program": "dft", "known_error": "In our tests on 21 metals, its reflectance near 633 nm missed the measured one by 4 percentage points in the median, but by 19 to 28 in copper, TiN and AuAl₂, and in an earlier test by 38 in VN."}, "notes": ["The spectrum is that of independent particles, without local fields or spin–orbit coupling. The free electrons' damping isn't calculated, but taken as 0.1 eV. The transitions between bands are smeared by 0.1 eV, and their lifetimes, which would smooth peaks and dips, are left out.", "A reflectance is a flat surface's at normal incidence, and the colour is that of its mirror reflection in daylight. They and ε are means over polarisations. The film is free-standing and has that mean ε, and the sunlight is AM1.5G. The sphere is far smaller than the wavelength, and a value for a range is a mean over photon energy.", "These are the figures of the magnetic order that is given, and can change much with that order. The plasma energy and colour can be far off if the moments are false. r²SCAN misplaces the f levels of La, so the transitions from or to them are unreliable.", "The lowest plasmon is taken as the first energy at which ε₁ rises through zero with an ε₂ under 2, or under 5 if that zero is sharp. The strongest peak of energy loss can lie far higher. Over 8 eV ε₁ often grazes zero, so the plasmon can be many eV wide, and another zero could have counted. Its energy hasn't been tested against measurement.", "The remaining notes are on the crystal's structure and ground state.", "r²SCAN puts the magnetic metals Cr, Fe and Co too low in energy beside many of their compounds, so one that has been made can seem unstable, most of all where that element is among its competing phases.", "r²SCAN can give a metal moments that are too large, or that the real one lacks, and can choose the wrong order."], "structure": {"cell": {"a": 4.243, "c": 9.888}, "sites": [["La", "2a", 0, 0, 0], ["Co", "4d", 0, 0.5, 0.25], ["Ga", "4e", 0, 0, 0.3607]], "relaxed_in": "r²SCAN", "starting_structure": "a calculated one from the Alexandria database"}, "values": {"unscreened_plasma_energy_of_free_electrons_eV": 2.79, "least_unscreened_plasma_energy_over_polarisations_eV": 2.53, "polarisation_of_plasmon_and_onset": "along c", "lowest_plasmon_eV": 13.84, "interband_onset_eV": null, "reflectance_percent": {"450 nm": 43, "550 nm": 53, "633 nm": 62, "650 nm": 63}, "permittivity_at_633_nm": {"ε1": -8.1, "ε2": 19}, "interband_ε2": {"0.5 eV": 43, "0.75 eV": 35, "1 eV": 33, "1.25 eV": 29, "1.5 eV": 32, "2 eV": 17, "3 eV": 12, "5 eV": 8.2}, "plasmonic_quality_−ε1/ε2_at_633_nm": 0.44, "colour_CIELAB": {"L*": 78, "a*": 4, "b*": 10, "C*": 10}, "sunlight_absorbed_by_an_opaque_piece_percent": 44, "daylight_through_a_10_nm_film_percent": 31, "width_of_hyperbolic_range_eV": 0.0, "absorption_of_a_small_sphere_in_water_um2_per_um3": {"400 to 700 nm": 19, "700 to 1350 nm": 4.3}, "mean_interband_ε2_from_800_to_2500_nm": 34}, "ground_state": {"method": "r²SCAN", "program": "dft", "energy_above_hull_meV_per_atom": 145, "magnetic_order": "antiferromagnetic"}, "notes_on_the_results": {"notes": ["The free electrons' plasma energy is 2.79 eV (2.5 across c and 3.3 along c). The plasmon is given for light polarised along c, where the crystal conducts best. That polarisation's ε₁ first rises through zero at 0.83 eV, but with an ε₂ of 25 that is too damped to count as a plasmon. The lowest zero that is sharp, or has little loss, is the plasmon at 13.84 eV.", "For light polarised along c, the ε₂ of the transitions between bands is already over 1 at 0.3 eV, the lowest energy that is looked at, so no onset is given. A clear window, in which it stays under 1 just above the plasmon, is looked for only where the plasmon lies under 5 eV.", "At 633 nm, by axis, ε is −11 + 20i across c and −3.1 + 17i along c. Depending on the polarisation, it reflects 66% across c and 55% along c, a contrast of 11 points.", "The absorption of a small sphere of it in water has no strong, clear peak between 0.5 and 5 eV, but rises to 60 μm² per μm³ by 5 eV. The sphere's plasmon needs ε₁ near −3.5 and a small ε₂.", "From 3.90 eV to 4.91 eV, ε₁ is negative for one polarisation and positive for another, and that is the widest of several such stretches. But to count as hyperbolic it has to be larger in size than ε₂ in both, and no such range is 0.05 eV wide. Within that stretch it comes nearest at 4.59 eV, where ε is 2.3 + 8.8i across c and −2.3 + 9.0i along c."]}, "run_times": {"this_property": ["r²SCAN single point with independent-particle optics (5 atoms, 972 k-points, 486-point k-mesh for the optics, 86 bands, k·p interpolation between the k-points, spin-polarised): 88 s on 4 vCPUs (AMD EPYC)."]}}